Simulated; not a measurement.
{"formula": "Sr3BiS4", "space_group": "I4/mmm", "property": "optical response and colour of a metal", "method": {"name": "r²SCAN+rVV10", "program": "dft", "known_error": "In our tests on 21 metals, its reflectance near 633 nm missed the measured one by 4 percentage points in the median, but by 19 to 28 in copper, TiN and AuAl₂, and in an earlier test by 38 in VN."}, "notes": ["The spectrum is that of independent particles, without local fields or spin–orbit coupling. The free electrons' damping isn't calculated, but taken as 0.1 eV. The transitions between bands are smeared by 0.1 eV, and their lifetimes, which would smooth peaks and dips, are left out.", "A reflectance is a flat surface's at normal incidence, and the colour is that of its mirror reflection in daylight. They and ε are means over polarisations. The film is free-standing and has that mean ε, and the sunlight is AM1.5G. The sphere is far smaller than the wavelength, and a value for a range is a mean over photon energy. The dip is the lowest clear local minimum from 390 to 750 nm, and its place is only rough.", "The lowest plasmon is taken as the first energy at which ε₁ rises through zero with an ε₂ under 2, or under 5 if that zero is sharp. The strongest peak of energy loss can lie far higher."], "structure": {"cell": {"a": 6.034, "c": 11.823}, "sites": [["Sr", "2a", 0, 0, 0], ["Sr", "4d", 0, 0.5, 0.25], ["Bi", "2b", 0, 0, 0.5], ["S", "4c", 0, 0.5, 0], ["S", "4e", 0, 0, 0.2535]], "relaxed_in": "r²SCAN+rVV10", "starting_structure": "a calculated one from the Alexandria database"}, "values": {"unscreened_plasma_energy_of_free_electrons_eV": 4.11, "least_unscreened_plasma_energy_over_polarisations_eV": 0.13, "polarisation_of_plasmon_and_onset": "across c", "lowest_plasmon_eV": 2.23, "interband_onset_eV": null, "width_of_clear_window_above_plasmon_eV": 0.91, "reflectance_percent": {"450 nm": 11, "550 nm": 18, "633 nm": 62, "650 nm": 64}, "permittivity_at_633_nm": {"ε1": 1.2, "ε2": 0.26}, "dip_in_reflectance": {"wavelength_nm": 510, "reflectance_percent": 8}, "interband_ε2": {"0.5 eV": 1.4, "0.75 eV": 0.42, "1 eV": 0.22, "1.25 eV": 0.11, "1.5 eV": 0.07, "2 eV": 0.04, "3 eV": 0.33, "5 eV": 6.5}, "colour_CIELAB": {"L*": 61, "a*": 39, "b*": 37, "C*": 54}, "sunlight_absorbed_by_an_opaque_piece_percent": 49, "daylight_through_a_10_nm_film_percent": 96, "width_of_hyperbolic_range_eV": 1.87, "absorption_of_a_small_sphere_in_water_um2_per_um3": {"400 to 700 nm": 15, "700 to 1350 nm": 24}, "mean_interband_ε2_from_800_to_2500_nm": 0.32}, "ground_state": {"method": "r²SCAN+rVV10", "program": "dft", "energy_above_hull_meV_per_atom": 94, "magnetic_order": "none"}, "notes_on_the_results": {"notes": ["The free electrons' plasma energy is 4.11 eV (5.0 across c and 0.1 along c). The plasmon is given for light polarised across c, where the crystal conducts best. With the transitions between bands, the lowest plasmon lies at 2.23 eV, where that polarisation's ε₁ rises through zero and ε₂, with the free electrons' part, is 0.29. By axis, the lowest plasmons are: 2.23 eV across c and 5.88 eV along c.", "Up to 8 eV, the mean ε₂ of the transitions between bands has a local peak of 11 at 4.3 eV. For light polarised across c, the ε₂ of the transitions between bands is already over 1 at 0.3 eV, the lowest energy that is looked at, so no onset is given. But it falls under 1 higher up. Counting only energies below 5 eV, it stays there longest from 0.61 eV, and that stretch ends at 3.14 eV. It stays under 1 from the plasmon up to 3.14 eV, which is a clear window of 0.91 eV.", "At 633 nm, by axis, ε is −1.8 + 0.36i across c and 7.3 + 0.07i along c. Depending on the polarisation, it reflects 83% across c and 21% along c, a contrast of 62 points.", "Between 0.5 and 5 eV, a small sphere of it in water absorbs with its most prominent peak at 1.76 eV, where its cross-section for each volume is 256 μm² per μm³ and ε is −3.5 + 0.49i for the polarisation that absorbs most. The sphere's plasmon needs ε₁ near −3.5 and a small ε₂.", "From 0.3 eV, the lowest energy that is looked at, to 2.17 eV the crystal is hyperbolic: ε₁ is negative for one polarisation and positive for another, and in both larger in size than ε₂. The loss matters least at 1.36 eV, where ε is −9.4 + 1.1i across c and 6.7 + 0.09i along c. Its upper end is set by the negative ε₁, and just beyond it ε is −0.28 + 0.29i across c."]}, "run_times": {"this_property": ["r²SCAN+rVV10 single point with independent-particle optics (8 atoms, 245 k-points, 111 bands, k·p interpolation between the k-points): 1.8 min on 4 vCPUs (Intel Xeon)."]}}